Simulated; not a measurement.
{"material": "Cmce Ga(100) on P-31c Ti₆O(0001)", "family": "joints between two conductors", "design": {"substrate": "Ti6O", "film": "Ga", "fit": 1}, "method": "One abrupt interface between two stoichiometric slabs in vacuum, at 0 K, with the film strained to the substrate. Indices are on the axes of each space group's standard setting. Each crystal was relaxed beforehand in r²SCAN+rVV10 in VASP. The learned potential PET-MAD ranked its faces and endings, and with D3 chose the arrangement, and but for magnetic metals and some other magnets set the film's thinning and inner displacements and each slab's far face, which DFT holds as they are. r²SCAN+rVV10 in our DFT code (PAW, 480 eV, dipole correction) relaxed up to 6 Å on each side of the interface, and the same atoms of each slab alone, for up to three pairs of endings. The values are those of the pair with the highest work of separation less the cost of its two cuts, which is the potential's less what the bare slabs gain in DFT.", "check_against_measurements": {"summary": "The works were compared with published values for 30 pairs. The 6 pairs of solid elements, whose values rest on estimated surface energies, were 0.27 J/m² off (root mean square), but the 24 of a metal on a carbide, nitride or boride, mostly measured as liquid drops and then raised by 28% (the median by which the solid metals' calculated surface energies exceed their liquids' measured surface tensions), were 1.3 J/m² too high on average, and their differences hardly beat predicting none (1.15 against 1.26 J/m²). The work functions of 41 faces, nearly all of elements, were 0.31 eV off, and 0.11 eV too low on average. Works between other compounds, and the distance, are unchecked. About a fifth of the library was added after this comparison: most of its magnets, ordered alloys and semimetals, every crystal of over 24 atoms, and those with Pr, Nd or a noble gas.", "properties": {"work of separation": {"bar": "missed, with an error in a change of 1.18 J/m², against a bar of 0.45 and 1.44 for predicting no change", "least_change_taken_as_resolved": "1.45 J/m²"}, "contact potential": {"bar": "missed, with an error in a change of 0.41 eV, against a bar of 0.30 and 0.82 for predicting no change", "least_change_taken_as_resolved": "0.45 eV"}}}, "warnings": ["Nothing tests how far the two crystals would react in time, or whether this interface could be grown. Other faces, endings or oxygen contents can give very different values."], "caution": "Some of these results are doubtful; see the notes after them.", "substrate": {"formula": "Ti6O", "space_group": "P-31c", "lattice_lengths_A": [5.097, 5.097, 9.437], "face": "(0001)", "cells_in_the_ending": 1, "outer_planes_before_relaxing": "Ti₃, Ti₃ at 2.2 Å", "on_the_relaxed_bare_face": "each element's outermost atom lies at a depth of 0.0 Å for Ti and 3.4 Å for O", "bare_work_function_eV": 4.65}, "film": {"formula": "Ga", "space_group": "Cmce", "lattice_lengths_A": [4.465, 7.564, 4.483], "face": "(100)", "cells_in_the_ending": 1, "outer_planes_before_relaxing": "Ga₄, Ga₄ at 2.2 Å", "note": "The lattice lengths are the unstrained crystal's, and the bare levels the strained film's.", "bare_work_function_eV": 4.46}, "fit": "2 cells of Ga(100) on 3 of Ti₆O(0001), with [011] along [1-100], in 67.5 Å² and 111 atoms; the film is strained by +1.1% and −1.5% in the plane and +0.5% along its normal", "values": {"work_of_separation_J_per_m2": 3.37, "shortest_distance_across_A": 2.61, "contact_potential_eV": -0.19}, "standard_errors": {}, "definitions": {"work_of_separation_J_per_m2": "The energy to part the interface into two relaxed slabs, with the film still strained.", "shortest_distance_across_A": "The shortest distance between an atom of the substrate and one of the film.", "contact_potential_eV": "The film's work function less the substrate's, on the bare faces that join."}, "search": ["the learned potential PET-MAD, with D3's dispersion, relaxed 32 placings of 2 pairs of endings, and has a work of separation of 3.50 J/m² for this one", "Ti₆O ends, before relaxing and in one cell of its face, in Ti₃, Ti₃ at 2.2 Å", "Ga ends, before relaxing and in one cell of its face, in Ga₄, Ga₄ at 2.2 Å"], "other_endings": [], "bonding": "shortest distance across 2.61 Å (Ga–Ti, the film's atom first); contacts within 1.17 times their covalent radii and 0.7 Å of both atoms' shortest: Ga–Ti 44.4 per nm² at 2.61–3.29 Å", "structure": {"cell_A": [[0.0, 8.829, 0.0], [-7.646, -4.414, 0.0], [0.0, 0.0, 40.32]], "symbols": "O Ti Ti Ti Ti Ti Ti O Ti Ti Ti Ti Ti Ti O Ti Ti Ti Ti Ti Ti O Ti Ti Ti Ti Ti Ti O Ti Ti Ti Ti Ti Ti O Ti Ti Ti Ti Ti Ti O Ti Ti Ti Ti Ti Ti O Ti Ti Ti Ti Ti Ti O Ti Ti Ti Ti Ti Ti Ga Ga Ga Ga Ga Ga Ga Ga Ga Ga Ga Ga Ga Ga Ga Ga Ga Ga Ga Ga Ga Ga Ga Ga Ga Ga Ga Ga Ga Ga Ga Ga Ga Ga Ga Ga Ga Ga Ga Ga Ga Ga Ga Ga Ga Ga Ga Ga", "substrate_atoms": 63, "positions_from_the_learned_potential_A": [[-2.55, 1.47, 7.26], [-1.73, 2.89, 8.26], [-1.73, 0.05, 8.26], [-4.2, 1.46, 8.26], [-5.94, 1.48, 10.49], [-5.94, 4.4, 10.49], [-3.42, 2.94, 10.49], [-5.1, 2.94, 11.7], [-4.26, 1.48, 12.94], [-4.25, 4.4, 12.94], [-6.78, 2.95, 12.94], [-3.37, 2.95, 15.19], [-3.39, 0.04, 15.2], [-0.86, 1.47, 15.19], [-2.53, 1.49, 16.42], [-1.68, 2.94, 17.64], [-1.72, 0.01, 17.66], [-4.21, 1.47, 17.63], [-5.91, 1.5, 19.81], [-6.15, 4.32, 20.21], [-3.38, 3.13, 19.76], [-5.1, 5.88, 7.26], [-4.28, -1.52, 8.26], [-4.28, 4.46, 8.26], [-6.74, -2.95, 8.26], [-0.84, 1.48, 10.49], [-0.84, 4.4, 10.49], [-5.97, -1.47, 10.49], [-0.0, 2.94, 11.7], [-6.81, -2.93, 12.94], [-6.8, -0.02, 12.94], [-1.68, 2.95, 12.94], [-5.93, -1.48, 15.19], [-5.96, 4.44, 15.2], [-3.42, 5.87, 15.18], [-5.08, -2.91, 16.4], [-4.16, -1.44, 17.6], [-4.38, 4.41, 17.61], [-6.73, -2.91, 17.64], [-0.76, 1.46, 19.81], [-0.63, 4.31, 20.02], [-5.76, -1.45, 19.79], [-0.0, 5.88, 7.26], [-6.83, 2.89, 8.26], [-6.82, 0.05, 8.26], [-1.65, 5.88, 8.26], [-3.39, 5.9, 10.49], [-3.39, -0.02, 10.49], [-0.87, 7.35, 10.49], [-2.55, -1.47, 11.7], [-1.71, 5.9, 12.94], [-1.7, -0.02, 12.94], [-4.23, -1.46, 12.94], [-0.86, 7.33, 15.21], [-0.82, 4.43, 15.19], [-5.96, 1.49, 15.21], [-7.64, 1.49, 16.43], [-6.88, 2.97, 17.71], [-6.8, 0.01, 17.62], [-1.7, 5.75, 17.64], [-3.49, 5.84, 19.75], [-3.37, 0.33, 20.13], [-1.13, 7.26, 19.88], [-7.5, 3.77, 33.06], [-4.62, -0.8, 33.06], [-4.94, 3.8, 33.06], [-7.19, -0.83, 33.06], [-5.84, -1.71, 30.81], [-6.27, 4.68, 30.82], [-3.19, -1.52, 30.81], [-1.28, 0.07, 30.81], [-0.05, 8.22, 28.59], [-4.43, -0.82, 28.59], [-5.06, 3.95, 28.58], [-7.06, -0.98, 28.58], [-5.73, -1.75, 26.36], [-6.28, 4.64, 26.25], [-3.1, -1.54, 26.41], [-1.29, 0.15, 26.39], [-0.08, 7.99, 24.27], [-4.24, -0.58, 24.25], [-5.4, 4.46, 23.58], [-6.89, -1.03, 24.16], [-5.7, -0.0, 22.02], [-6.74, -2.54, 22.01], [-3.45, -1.55, 21.97], [-1.11, -0.03, 22.01], [-3.68, 1.56, 33.06], [-0.8, 5.82, 33.06], [-1.12, 1.59, 33.06], [-3.37, 5.79, 33.06], [-2.02, 4.92, 30.81], [-2.45, 2.47, 30.82], [-7.01, 0.69, 30.81], [-5.11, 2.28, 30.81], [-3.87, 1.6, 28.59], [-0.6, 5.8, 28.59], [-1.24, 1.75, 28.58], [-3.23, 5.64, 28.58], [-1.94, 4.92, 26.4], [-2.52, 2.53, 26.39], [-6.92, 0.63, 26.4], [-5.15, 2.37, 26.38], [-3.82, 1.88, 24.19], [-0.67, 5.5, 24.16], [-1.13, 1.65, 24.18], [-3.36, 5.72, 24.21], [-2.22, 5.06, 21.98], [-2.08, 2.43, 21.93], [-7.4, 2.03, 21.93], [-4.75, 2.58, 21.95]], "relaxed_positions_A": [[-2.55, 1.47, 7.26], [-1.73, 2.89, 8.26], [-1.73, 0.05, 8.26], [-4.2, 1.46, 8.26], [-5.94, 1.48, 10.49], [-5.94, 4.4, 10.49], [-3.42, 2.94, 10.49], [-5.1, 2.94, 11.7], [-4.26, 1.48, 12.94], [-4.25, 4.4, 12.94], [-6.78, 2.95, 12.94], [-3.37, 2.95, 15.18], [-3.39, 0.04, 15.18], [-0.86, 1.48, 15.18], [-2.53, 1.49, 16.41], [-1.7, 2.95, 17.64], [-1.75, -0.01, 17.64], [-4.2, 1.43, 17.65], [-5.93, 1.49, 19.8], [-6.1, 4.34, 20.22], [-3.4, 3.09, 19.77], [-5.1, 5.88, 7.26], [-4.28, -1.52, 8.26], [-4.28, 4.46, 8.26], [-6.74, -2.95, 8.26], [-0.84, 1.48, 10.49], [-0.84, 4.4, 10.49], [-5.97, -1.47, 10.49], [-0.0, 2.94, 11.7], [-6.81, -2.93, 12.94], [-6.8, -0.02, 12.94], [-1.68, 2.95, 12.94], [-5.92, -1.47, 15.18], [-5.96, 4.45, 15.19], [-3.41, 5.88, 15.17], [-5.08, -2.91, 16.4], [-4.18, -1.44, 17.6], [-4.39, 4.42, 17.66], [-6.73, -2.93, 17.66], [-0.82, 1.46, 19.78], [-0.7, 4.3, 20.0], [-5.78, -1.47, 19.78], [-0.0, 5.88, 7.26], [-6.83, 2.89, 8.26], [-6.82, 0.05, 8.26], [-1.65, 5.88, 8.26], [-3.39, 5.9, 10.49], [-3.39, -0.02, 10.49], [-0.87, 7.35, 10.49], [-2.55, -1.47, 11.7], [-1.71, 5.9, 12.94], [-1.7, -0.02, 12.94], [-4.23, -1.46, 12.94], [-0.85, 7.34, 15.19], [-0.83, 4.44, 15.18], [-5.96, 1.5, 15.19], [-7.63, 1.49, 16.43], [-6.86, 2.98, 17.71], [-6.82, -0.01, 17.64], [-1.67, 5.75, 17.65], [-3.47, 5.88, 19.73], [-3.39, 0.21, 20.06], [-1.05, 7.27, 19.86], [-7.5, 3.75, 33.11], [-4.62, -0.81, 33.11], [-4.93, 3.78, 33.11], [-7.19, -0.84, 33.1], [-5.84, -1.72, 30.85], [-6.26, 4.66, 30.86], [-3.18, -1.53, 30.85], [-1.27, 0.06, 30.85], [-0.04, 8.2, 28.63], [-4.42, -0.84, 28.63], [-5.05, 3.94, 28.62], [-7.05, -0.99, 28.63], [-5.78, -1.78, 26.41], [-6.24, 4.62, 26.27], [-3.13, -1.51, 26.45], [-1.27, 0.11, 26.46], [-0.09, 7.97, 24.32], [-4.24, -0.55, 24.26], [-5.41, 4.43, 23.54], [-6.88, -1.01, 24.2], [-5.75, -0.02, 22.03], [-6.89, -2.5, 21.98], [-3.49, -1.57, 22.0], [-1.15, -0.04, 22.02], [-3.67, 1.55, 33.11], [-0.79, 5.81, 33.11], [-1.11, 1.57, 33.11], [-3.36, 5.78, 33.1], [-2.01, 4.9, 30.85], [-2.44, 2.46, 30.86], [-7.0, 0.68, 30.85], [-5.1, 2.27, 30.85], [-3.86, 1.58, 28.63], [-0.6, 5.78, 28.63], [-1.23, 1.73, 28.62], [-3.23, 5.63, 28.63], [-1.98, 4.91, 26.45], [-2.45, 2.51, 26.42], [-6.93, 0.65, 26.41], [-5.11, 2.34, 26.41], [-3.79, 1.91, 24.22], [-0.72, 5.49, 24.2], [-1.11, 1.64, 24.21], [-3.42, 5.73, 24.25], [-2.21, 5.08, 22.0], [-2.08, 2.43, 21.94], [-7.4, 2.04, 21.97], [-4.76, 2.53, 21.97]], "largest_force_eV_per_A": 0.03}, "notes_on_the_results": {"warnings": ["The joined cell has rearranged, moving an atom of Ga in Ga by 1.7 Å, and another search could end elsewhere."]}, "run_times": ["structure search with the learned potential PET-MAD and D3 (111 atoms): 211 s on 16 vCPUs (AMD EPYC).", "r²SCAN+rVV10 relaxation of a slab in our DFT code, 3 runs (48 to 111 atoms): 49 to 297 s each on 16 vCPUs (Intel Xeon).", "r²SCAN+rVV10 single point of a slab in our DFT code, 3 runs (48 to 111 atoms): 57 to 296 s each on 16 vCPUs (Intel Xeon)."]}